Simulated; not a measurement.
{"formula": "HgReF6", "space_group": "P-1", "property": "magnetic ground state among collinear orders", "method": {"name": "r²SCAN+rVV10", "program": "dft", "known_error": "On oxides and halides that come out as metals without a U in our tests, it told rightly whether a magnet has a net moment or is an antiferromagnet in 25 of 44, and gave moments to 32 of 38 that have no magnetic order. Its competing phases and elements may have used any of our builds. Put on one zero, their energies agreed within 0.13 meV per atom in nine of ten, but about one magnetic run in fifty ended in another state."}, "notes": ["The moments are spins alone, and a site's is that within a sphere whose radius is about 0.4 of its atom's shortest bond. That holds only a third to three quarters of a 4d or 5d ion's spin.", "A label such as F1 counts that element's sites, in the structure's order.", "The values with spin–orbit coupling rest on a further run, with no atom moved and the spins started along c. All the others leave it out.", "The polarisation is averaged over about 0.1 eV.", "Without a U, r²SCAN+rVV10 can turn an insulating oxide or halide with moments into a metal.", "The magnetic orders were compared without spin–orbit coupling, which is strong on Re, and can change which is lowest.", "r²SCAN+rVV10 can give a metal moments that are too large, or that the real one lacks, and can choose the wrong order."], "caution": "Some of these results are doubtful; see the notes after them.", "values": {"magnetic_order": "ferromagnetic", "kind_of_order_is_decided_in_this_method": true, "net_moment_μB_per_formula_unit": 1.0, "magnetisation_T": 0.095, "site_moments_μB": {"Hg": -0.22, "Re": 0.7, "F1": 0.04}, "spin_polarisation_at_fermi_level_percent": 100, "whole_band_gap_of_the_insulating_spin_eV": 1.12, "with_spin_orbit": {"sizes_of_spin_moments_μB": {"Hg": 0.22, "Re": 0.68}, "net_spin_moment_μB_per_formula_unit": 0.95}, "without_it_on_the_same_k_points": {"sizes_of_spin_moments_μB": {"Hg": 0.22, "Re": 0.71}, "net_spin_moment_μB_per_formula_unit": 1.0}, "list_of_orders": [{"order": "parallel spins, with some smaller moments reversed", "energy_meV_per_magnetic_atom": 0}, {"order": "spins opposed in all of the Re–Re pairs at 4.71 Å, none at 5.14 Å and all at 5.28 Å", "energy_meV_per_magnetic_atom": 15.0}, {"order": "spins opposed in none of the Re–Re pairs at 4.71 Å, all at 5.14 Å and all at 5.28 Å", "energy_meV_per_magnetic_atom": 36}, {"order": "spins opposed in all of the Re–Re pairs at 4.71 Å, all at 5.14 Å and all at 5.28 Å", "energy_meV_per_magnetic_atom": 60}]}, "structure": {"cell": {"a": 4.709, "b": 5.137, "c": 5.28, "alpha": 88.75, "beta": 88.46, "gamma": 72.97}, "sites": [["Hg", "1a", 0, 0, 0], ["Re", "1h", 0.5, 0.5, 0.5], ["F", "2i", 0.1045, 0.7143, 0.5621], ["F", "2i", 0.4121, 0.3575, 0.2019], ["F", "2i", 0.4419, 0.2088, 0.6886]], "relaxed_in": "r²SCAN+rVV10", "starting_structure": "a calculated one from the Alexandria database"}, "ground_state": {"method": "r²SCAN+rVV10", "program": "dft", "energy_above_hull_meV_per_atom": 81}, "notes_on_the_results": {"notes": ["By their coarse meshes of k-points, the list's energies can be several meV off.", "The crystal's relaxation began in space group C2/m with 8 atoms in the primitive cell, and didn't keep that symmetry.", "This is the lowest state found from 25 collinear starts. The list's distances and energies, per Re, are from rougher runs with fewer k-points, on one structure close to the final one. The list leaves out further states, from +66 up.", "Parallel spins gain 83 meV per Re by a distortion that changes the crystal's symmetry, to which an opposed order led.", "It is a half-metal, with its gap in the minority spin.", "Spin–orbit coupling takes the ground state's density of states at the Fermi level from 0.11 to 0.13 per eV per atom. The coupling's change in the states at the Fermi level is only rough, above all near a band's edge, since its tetrahedra aren't corrected for the bands' curvature. The states vary steeply with energy near the Fermi level, so their average can be far from the density at that level itself."]}}